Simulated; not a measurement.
{"formula": "Ca2AgAl6", "space_group": "C2/m", "property": "electric field gradients and quadrupole couplings", "method": {"name": "r²SCAN", "program": "dft", "known_error": "In our tests on 74 crystals, 83 quadrupole couplings of various elements lay typically 10% from the measured ones, and within 25% four times in five, though small ones can be far off."}, "notes": ["The gradients are for atoms at rest. Vzz is the tensor's principal value of largest size. A coupling is the size of eQVzz/h, for the isotope's tabulated quadrupole moment Q (Stone, IAEA, INDC(NDS)-0833, 2021). A site's number counts its element's sites in the structure's order."], "caution": "Some of these results are doubtful; see the notes after them.", "structure": {"cell": {"a": 10.024, "b": 5.884, "c": 6.357, "beta": 103.92}, "sites": [["Ca", "4i", 0.3509, 0, 0.1334], ["Ag", "2a", 0, 0, 0], ["Al", "4i", 0.1188, 0, 0.6761], ["Al", "8j", 0.1338, 0.2687, 0.3421]], "relaxed_in": "r²SCAN", "starting_structure": "a calculated one from the Alexandria database"}, "values": {"sites": {"Ca": {"Vzz_1e21_V_per_m2": 0.81, "asymmetry": 0.3, "isotope": "43Ca", "quadrupole_coupling_size_MHz": 0.8, "highest_NQR_line_MHz": 0.17}, "Ag": {"Vzz_1e21_V_per_m2": -0.84, "asymmetry": 0.59}, "Al1": {"Vzz_1e21_V_per_m2": -1.44, "asymmetry": 0.92, "Vzz_axis": "at 30° to its shortest bond (to Ag)", "isotope": "27Al", "quadrupole_coupling_size_MHz": 5.11, "highest_NQR_line_MHz": 1.37}, "Al2": {"Vzz_1e21_V_per_m2": -1.06, "asymmetry": 0.77, "Vzz_axis": "at 34° to its shortest bond (to Al)", "isotope": "27Al", "quadrupole_coupling_size_MHz": 3.78, "highest_NQR_line_MHz": 1.04}}}, "ground_state": {"method": "r²SCAN", "program": "dft", "energy_above_hull_meV_per_atom": 60, "magnetic_order": "none"}, "notes_on_the_results": {"notes": ["By Löwdin's projections, Al1's p orbital along the axis of Vzz holds 0.86 electrons, and the two across it 0.72 each on average; Al2's p orbital along the axis of Vzz holds 0.78 electrons, and the two across it 0.74 each on average. These counts move charge from anions to cations, so they compare only between sites with like neighbours, and to about 0.03 electron. In our tests an imbalance of under 0.2 electron followed the gradient poorly.", "At Ca and Ag, a coarser mesh of k-points may change the gradient by up to a quarter, or by 0.04 × 10²¹ V/m² where it is small.", "Where the asymmetry is near 1, Vzz's sign and axis say little."]}, "run_times": {"this_property": ["r²SCAN single point with electric field gradients, 2 runs (9 atoms): 11 s (1,089 k-points) and 18 s (2,156 k-points) on 16 vCPUs (AMD EPYC).", "r²SCAN single point (9 atoms, 540 k-points): 9 s on 16 vCPUs (AMD EPYC).", "Together these used 10 vCPU-minutes."]}}